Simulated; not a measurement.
{"formula": "Mg2Rh5GaB2", "space_group": "P4/mbm", "property": "relaxed structure and formation energy", "method": {"name": "r²SCAN", "program": "dft", "known_error": "On alloys and other crystals with few anions or none in our tests, it missed measured formation enthalpies by 0.05 eV per atom and volumes by 1.5% on average. Its competing phases and elements may have used one too. Put on one zero, their energies agreed within 0.13 meV per atom in nine of ten, but about one magnetic run in fifty ended in another state."}, "notes": ["A learned potential took the relaxation's first steps, and DFT finished it. No distortion of lower symmetry was looked for, except any that an order of spins or orbitals brings, so the crystal may be unstable against one.", "The hull is built from a list of measured and predicted phases of these elements, in the same method. Most of those were relaxed by a learned potential and then loosely by DFT, which in a few left the potential's cell as it was.", "In our tests the cohesive energies of 22 transition metals missed by 0.4 eV per atom on average, and a compound carries its elements' errors in proportion.", "The states at the Fermi level are averaged over about 0.1 eV.", "A label such as Rh1 counts that element's sites, in the structure's order.", "Our list of phases has no other structure of this formula, so none was compared."], "values": {"formation_energy_eV_per_atom": -0.709, "energy_above_hull_meV_per_atom": 0, "cohesive_energy_eV_per_atom": 5.29, "band_gap_eV": 0.0, "states_at_fermi_level_per_eV_per_atom": 0.25, "unenhanced_sommerfeld_coefficient_mJ_per_K2_per_mol_of_atoms": 0.58, "density_g_per_cm3": 8.58, "volume_Å3_per_atom": 12.67, "magnetic_order": "none", "dimensions_of_bonding": 3, "is_polar": false, "nearest_neighbours_Å": {"Rh–B": 2.14, "Rh–Ga": 2.57, "Mg–B": 2.61}, "neighbours": {"Mg": "3 B (1 at 2.61 and 2 at 2.86 Å), 10 Rh (2 at 2.74, 4 at 2.80 and 4 at 2.91 Å) and 2 Mg at 2.91 Å", "Rh1": "4 B at 2.21 Å, 4 Mg at 2.74 Å and 6 Rh (4 at 2.74 and 2 at 2.91 Å)", "Rh2": "2 B at 2.14 Å (86° apart), 2 Ga at 2.57 Å, 6 Rh at 2.74 to 2.99 Å and 4 Mg (2 at 2.80 and 2 at 2.91 Å)", "Ga": "8 Rh at 2.57 Å and 2 Ga at 2.91 Å", "B": "6 Rh (4 at 2.14 and 2 at 2.21 Å) and 3 Mg (1 at 2.61 and 2 at 2.86 Å)"}, "shortest_distances_of_other_pairs_Å": {"Mg–Ga": 3.44}, "lowest_mixture_of_other_formulas": [{"formula": "Mg2Rh5B3", "space_group": "P4/mbm", "share_of_atoms": 0.6, "formation_energy_eV_per_atom": -0.557, "structure_is_by_analogy": true}, {"formula": "MgRh3Ga2", "space_group": "P-3m1", "share_of_atoms": 0.3, "formation_energy_eV_per_atom": -0.778, "structure_is_by_analogy": true}, {"formula": "Mg3Rh5B2", "space_group": "P4/mbm", "share_of_atoms": 0.1, "formation_energy_eV_per_atom": -0.598, "structure_is_from": "the Materials Project"}], "energy_above_that_mixture_meV_per_atom": -81}, "structure": {"cell": {"a": 9.333, "c": 2.91}, "sites": [["Mg", "4g", 0.1758, 0.6758, 0], ["Rh", "2c", 0, 0.5, 0.5], ["Rh", "8j", 0.0711, 0.2152, 0.5], ["Ga", "2a", 0, 0, 0], ["B", "4g", 0.3736, 0.8736, 0]], "relaxed_in": "r²SCAN", "before_relaxation": {"source": "a calculated one from the Materials Cloud three-dimensional crystals database, as copied in the data set Massive Atomic Diversity", "space_group": "P4/mbm", "cell": {"a": 9.296, "c": 2.894}, "sites": [["Mg", "4g", 0.1757, 0.6757, 0], ["Rh", "2c", 0, 0.5, 0.5], ["Rh", "8j", 0.071, 0.2152, 0.5], ["Ga", "2a", 0, 0, 0], ["B", "4g", 0.3741, 0.8741, 0]]}}, "notes_on_the_results": {"notes": ["The formation energy is relative to hcp Mg, fcc Rh, α-Ga and α-rhombohedral B.", "The relaxed crystal is itself among the listed phases, one from Alexandria.", "No lower state came from starting with parallel spins.", "Its electrons could fill whole bands, but these overlap the next by at least 1.43 eV."]}, "run_times": {"relaxation_and_ground_state": ["r²SCAN single point, 4 runs (20 atoms): from 13 s (126 k-points, light settings) to 28 s (126 k-points, spin-polarised, light settings) on 4 vCPUs (AMD EPYC), summing to 80 s.", "r²SCAN single point (20 atoms, 352 k-points): 11 s on 16 vCPUs (AMD EPYC).", "r²SCAN relaxation (20 atoms, 144 k-points, 4 steps): 10 s on 16 vCPUs (AMD EPYC).", "r²SCAN single point with band energies (20 atoms, 162 k-points, bands at 109 k-points): 15 s on 16 vCPUs (AMD EPYC).", "Together these used 15 vCPU-minutes."]}}